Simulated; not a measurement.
{"about": "The threshold displacement energy is the least kinetic energy that one atom of a crystal has to be given for a defect to be left behind. It decides which ions and electrons damage the crystal in plasma etching, ion implantation and electron microscopy, and it depends strongly on the direction of the kick.", "case": "Ge, bonded to 4 Si, in SiGe (zinc blende structure), kicked in one direction (about 3° off [1 0 0], 52° from pointing at a bonded neighbour)", "series": ["Displacing Ge, bonded to 4 Si, in SiGe (zinc blende structure), as the kick's direction (indexed in cubic axes) changes", "Displacing an atom X, bonded to 4 A, in crystals AX of the zinc blende structure, with the kick's direction fixed (about 3° off [1 0 0], 52° from pointing at a bonded neighbour), as the crystal changes"], "method": "Born–Oppenheimer molecular dynamics in r²SCAN, in VASP (plane waves to 300 eV, the PAW files Si, Ge, one mean-value k-point, no spin, and Gaussian smearing of 0.1 eV), in a cell of 144 atoms at the lattice constants of r²SCAN. One atom of the relaxed crystal is given the kick, and our own velocity Verlet integrator moves the atoms on VASP's forces. Friction on the half of the atoms that lie farthest from the kick stands in for the rest of the crystal. A trajectory ends once every atom is back on a site of its own element, though not necessarily its first one, or once the damage has stopped changing. What is left is then relaxed, and counts as damage if an atom is still out of place and the cell lies over 0.5 eV above the perfect one. The kick is raised in strides of 20%, or more while no atom gets far, and the first stride that leaves damage is halved. Where an atom first went over 1.8 bonds and came back, at under two thirds of the threshold, the kicks 9.5% on either side are tried too. This ordered crystal stands in for the alloy in chips, which is random.", "limits": "The nuclei are classical and start at rest, with no thermal or zero-point motion, which would blur the threshold. The electrons stay in their lowest state without spin, so excited states and doping play no part. The cell as a whole is neutral, though a vacancy and an interstitial in it can take opposite charges. Damage counts as lasting if it's still there at the end, however small the barrier to its healing, so much of it may not survive at room temperature. A stronger kick doesn't always leave more damage, and a narrow window of damage can be missed between the kicks that were tried, or below them.", "tests_of_the_method": "The cell's size, the friction and the rules for ending a trajectory were tested without DFT, on 180 thresholds in eight classical models of Si, diamond, SiC, GaN, CdTe, quartz and MgO, against longer runs in cells of about 4,000 atoms with no friction, and with the damage relaxed in both. Of the thresholds for any damage, 60% were the same and 86% within 20%, but 8% differed by over a factor of 1.5, and those for a vacancy and an interstitial did about as well. In the same models a search in steps of 9.5% found a lower window of damage in a tenth of the cases, a median 30% lower. The PAW files' errors at short range are from two free atoms' energy in r²SCAN, in VASP at 400 eV, less that with all electrons, in PySCF. Of 24 relaxed vacancy–interstitial pairs that were drawn at random (in Al2O3, AlN, GaAs, Ge, MgO, Si3N4, SiC, SiGe, SiO2), and run for 0.5 ps at about 250 K, 24 lasted. ", "lab_check": "In tetrahedral semiconductors this method passed its check against measurements. It sets r²SCAN's least threshold for a vacancy and an interstitial, over 10 to 16 directions, against one study's least threshold for each atom, as measured by irradiation with electrons: Si in Si, 10.4 against 12.9 eV (−19%, Loferski and Rappaport, Phys. Rev. 111, 432 (1958)); Ge in Ge, 9.52 against 14.5 eV (−34%, Loferski and Rappaport, Phys. Rev. 111, 432 (1958)); C in diamond, 31.1 against 35 eV (−11%, Phys. Rev. B 14, 3690 (1976)); C in SiC (3C), 18 against 21 eV (−14%, Limoge, C. R. Physique 9, 370 (2008)); As in GaAs, 10.4 against 10 eV (+4%, Barry et al., IEEE Trans. Nucl. Sci. 37, 1726 (1990)); P in InP, 10.4 against 8 eV (+30%, Massarani and Bourgoin, Phys. Rev. B 34, 2470 (1986)); Ga in GaN, 23.7 against 19 eV (+25%, IEEE Trans. Nucl. Sci. (2002)). The median error is 19%, against a pass mark of 25%. Of the 13 pairs whose measured values differ by a factor of 1.5 or more, 11 are in the right order, against a mark of 80%, and the error in their log ratios is 32% of those ratios' size, against a mark of 50%. Our rule for an empty site was changed after InP's first results had been seen. That is 7 of the 14 atoms that were planned, and the rest were left out for their cost and their little use in chips. Indium in InP wasn't among them, as its two measurements disagree (3 to 4 eV, and 6.7), but our 10.4 eV is at least 55% over both, and with 6.7 the pairs' order would just miss its mark. Our damage may be among any element and has to last only a picosecond or less, whereas a measurement is put down to one element, and sees only defects that last far longer.", "crystal_in_r²SCAN": {"name": "SiGe (zinc blende structure)", "axes_in_which_directions_are_indexed_Å": {"a": [5.553, 0.0, 0.0], "b": [0.0, 5.553, 0.0], "c": [0.0, 0.0, 5.553]}, "volume_per_atom_Å³": 21.41, "masses_Da": {"Si": 28.08, "Ge": 72.63}, "shortest_distance_between_the_supercell's_images_Å": 16.2, "the_struck_atom's_bonds_Å": {"Si": [2.4, 2.4, 2.4, 2.4]}, "the_struck_atom's_Bader_charge": -0.37, "mean_Bader_charges": {"Si": 0.37, "Ge": -0.37}}, "direction": {"name": "about 3° off [1 0 0], 52° from pointing at a bonded neighbour", "unit_vector": [0.999, 0.005, -0.052], "atoms_near_its_line": [{"element": "Si", "ahead_Å": 1.31, "aside_Å": 2.02}, {"element": "Si", "ahead_Å": 1.47, "aside_Å": 1.91}, {"element": "Si", "ahead_Å": 4.09, "aside_Å": 2.11}, {"element": "Si", "ahead_Å": 4.22, "aside_Å": 1.83}]}, "threshold_displacement_energy_in_r²SCAN": {"for_any_lasting_damage": {"eV": 16.4, "between_eV": [15.7, 17.2]}, "for_a_vacancy_and_an_interstitial": {"eV": 16.4, "between_eV": [15.7, 17.2]}, "about": "Each is the middle of the two kicks that it lies between. The second needs an empty site: one that is left over when as many sites as possible are each given an atom of their own, within 0.8 of their shortest bond, or 0.65 for an atom of another element that has a nearer site. The second is usually sought up to three times the first, or 153 eV. The first also counts switched bonds and swapped atoms, if they cost over 0.5 eV. Either counts damage among any of the crystal's elements, and not only the struck one."}, "kicks_tried_in_r²SCAN": [{"kick_eV": 6.91, "outcome": "no damage: the crystal healed", "farthest_move_of_the_struck_atom_Å": 1.65, "most_kinetic_energy_of_another_atom_eV": 0.7, "fs": 186, "steps": 43, "drift_in_energy_as_percent_of_the_kick": 0.1}, {"kick_eV": 8.29, "outcome": "no damage: the crystal healed", "farthest_move_of_the_struck_atom_Å": 2.08, "most_kinetic_energy_of_another_atom_eV": 1.0, "fs": 379, "steps": 86, "drift_in_energy_as_percent_of_the_kick": -0.1}, {"kick_eV": 9.95, "outcome": "no damage: the crystal healed", "farthest_move_of_the_struck_atom_Å": 2.78, "most_kinetic_energy_of_another_atom_eV": 1.0, "fs": 385, "steps": 85, "drift_in_energy_as_percent_of_the_kick": 0.0}, {"kick_eV": 11.9, "outcome": "no damage: the crystal healed", "farthest_move_of_the_struck_atom_Å": 3.29, "most_kinetic_energy_of_another_atom_eV": 1.0, "fs": 462, "steps": 104, "drift_in_energy_as_percent_of_the_kick": 0.0}, {"kick_eV": 14.3, "outcome": "not counted as damage, for its low energy, though 1 Ge and 1 Si stayed out of place", "farthest_move_of_the_struck_atom_Å": 3.65, "most_kinetic_energy_of_another_atom_eV": 2.0, "stored_energy_eV": -0.07, "fs": 784, "steps": 178, "drift_in_energy_as_percent_of_the_kick": 0.1}, {"kick_eV": 15.7, "outcome": "not counted as damage, for its low energy, though 1 Ge and 1 Si stayed out of place", "farthest_move_of_the_struck_atom_Å": 3.94, "most_kinetic_energy_of_another_atom_eV": 3.0, "stored_energy_eV": -0.07, "fs": 1135, "steps": 269, "drift_in_energy_as_percent_of_the_kick": 1.0}, {"kick_eV": 17.2, "outcome": "damage (empty sites: 1 Si; atoms between sites or sharing one: 1 Ge; atoms on another element's site: 1 Si)", "farthest_move_of_the_struck_atom_Å": 5.68, "most_kinetic_energy_of_another_atom_eV": 2.1, "stored_energy_eV": 6.85, "fs": 630, "steps": 146, "drift_in_energy_as_percent_of_the_kick": 0.1}], "course_of_the_weakest_damaging_kick_in_r²SCAN": {"kick_eV": 17.2, "columns": ["fs", "the struck atom's distance from its site, Å", "its kinetic energy, eV", "the cell's potential energy, eV"], "rows": [[6.34, 0.42, 16.12, 1.06], [8.06, 0.54, 15.54, 1.61], [11.6, 0.76, 14.19, 2.79], [19.22, 1.2, 11.56, 4.53], [27.61, 1.65, 9.8, 5.59], [38.94, 2.21, 8.69, 6.97], [58.97, 3.09, 5.65, 9.87], [91.11, 3.83, 0.21, 12.64], [135.39, 3.94, 0.09, 14.87], [199.98, 4.46, 0.63, 12.85], [297.82, 5.29, 0.22, 11.49], [446.87, 5.56, 0.14, 10.98]], "highest_potential_energy": {"eV": 14.87, "as_percent_of_the_kick": 86, "fs": 135.4, "the_struck_atom's_distance_from_its_site_Å": 3.94}, "most_kinetic_energy_of_another_atom": {"element": "Ge", "eV": 2.11, "fs": 96.0}, "closest_approaches_Å": {"Ge–Ge": 2.09, "Ge–Si": 2.05, "Si–Si": 2.14}, "error_of_the_PAW_files_for_two_free_atoms_that_close_as_percent_of_the_kick": {"Ge–Ge": 0.0}}, "what_it_leaves_in_r²SCAN": {"kick_eV": 17.2, "the_struck_atom_ends": "on another site of its own element, 5.4 Å from its start", "empty_sites": [{"element": "Si", "from_the_struck_atom's_site_Å": 2.4}], "atoms_out_of_place": 2, "those_atoms": [{"atom": "another Ge (number 27)", "moved_Å": 2.71, "nearest_site": "Si", "from_that_site_Å": 2.35, "from_the_nearest_empty_site_or_its_periodic_image_Å": 7.15, "neighbours_Å": [["Si", 2.51], ["Si", 2.51], ["Si", 2.54], ["Si", 2.54], ["Ge", 2.86], ["Ge", 2.86], ["Ge", 2.88], ["Ge", 2.89]]}, {"atom": "another Si (number 126)", "moved_Å": 2.13, "nearest_site": "Ge", "from_that_site_Å": 0.32, "from_the_nearest_empty_site_or_its_periodic_image_Å": 2.13, "neighbours_Å": [["Si", 2.34], ["Si", 2.4], ["Si", 2.4]]}], "atoms_that_took_a_like_atom's_site": 1, "stored_energy_eV": 6.85, "stored_as_percent_of_the_kick": 40}, "energies_by_method": {"about": "Single points in VASP, without spin, on the r²SCAN structures from the kick of 17.2 eV, each less the perfect cell's energy in the same method. They show how far the methods agree on the energies behind the threshold, and aren't thresholds themselves.", "potential_energy_of_its_highest_frame": {"r²SCAN": {"eV": 14.87}, "PBEsol": {"eV": 12.69, "percent_over_r²SCAN": -14.7}, "RPBE": {"eV": 13.38, "percent_over_r²SCAN": -10.0}, "HSE06": {"eV": 15.17, "percent_over_r²SCAN": 2.0}, "with_other_settings": {"r²SCAN on four k-points": {"eV": 14.76, "percent_over_r²SCAN": -0.7}}, "the_methods_agree_on_its_sign": true}, "energy_stored_in_the_relaxed_damage": {"r²SCAN": {"eV": 6.85}, "PBEsol": {"eV": 5.36, "percent_over_r²SCAN": -21.8}, "RPBE": {"eV": 5.5, "percent_over_r²SCAN": -19.8}, "HSE06": {"eV": 7.12, "percent_over_r²SCAN": 3.8}, "with_other_settings": {"r²SCAN on four k-points": {"eV": 6.92, "percent_over_r²SCAN": 0.9}}, "the_methods_agree_on_its_sign": true}, "spin": "In r²SCAN, a start from parallel moments on the atoms around the damage finds no lower state with spin."}, "projectiles_from_r²SCAN's_threshold_for_any_damage": {"about": "The least energy with which each could hand a free atom of this element 16.4 eV, in one head-on collision. These aren't a real ion's thresholds: it loses energy on its way in and pushes on several atoms at once, but in a compound can hand on more by way of another element's atom.", "ions_eV": {"H": 304.0, "He": 82.8, "B": 36.4, "F": 24.9, "Ar": 17.9, "As": 16.4, "Xe": 17.9}, "electron_keV": 392.0}, "further_tests": ["In one r²SCAN trajectory at about 240 K, the relaxed damage from the kick of 17.2 eV was still there after 0.5 ps."], "structures": {"about": "Lengths are in Å, positions are Cartesian, and atoms are counted from 0.", "primitive_cell": {"symbols": ["Si", "Ge"], "cell": [[0.0, 2.7765, 2.7765], [2.7765, 0.0, 2.7765], [2.7765, 2.7765, 0.0]], "positions": [[5.5531, 2.7765, 2.7765], [1.3883, 1.3883, 1.3883]]}, "struck_atom_of_the_primitive_cell": 1, "supercell_in_primitive_vectors": [[-5, 2, 2], [-2, 5, -1], [2, 1, -5]], "struck_atom_of_the_supercell": {"number": 1, "starts_at": [15.271, -9.718, -1.388]}, "supercell_after_the_kick_of_17.2_eV": {"symbols": ["Si", "Ge", "Si", "Ge", "Si", "Ge", "Si", "Ge", "Si", "Ge", "Si", "Ge", "Si", "Ge", "Si", "Ge", "Si", "Ge", "Si", "Ge", "Si", "Ge", "Si", "Ge", "Si", "Ge", "Si", "Ge", "Si", "Ge", "Si", "Ge", "Si", "Ge", "Si", "Ge", "Si", "Ge", "Si", "Ge", "Si", "Ge", "Si", "Ge", "Si", "Ge", "Si", "Ge", "Si", "Ge", "Si", "Ge", "Si", "Ge", "Si", "Ge", "Si", "Ge", "Si", "Ge", "Si", "Ge", "Si", "Ge", "Si", "Ge", "Si", "Ge", "Si", "Ge", "Si", "Ge", "Si", "Ge", "Si", "Ge", "Si", "Ge", "Si", "Ge", "Si", "Ge", "Si", "Ge", "Si", "Ge", "Si", "Ge", "Si", "Ge", "Si", "Ge", "Si", "Ge", "Si", "Ge", "Si", "Ge", "Si", "Ge", "Si", "Ge", "Si", "Ge", "Si", "Ge", "Si", "Ge", "Si", "Ge", "Si", "Ge", "Si", "Ge", "Si", "Ge", "Si", "Ge", "Si", "Ge", "Si", "Ge", "Si", "Ge", "Si", "Ge", "Si", "Ge", "Si", "Ge", "Si", "Ge", "Si", "Ge", "Si", "Ge", "Si", "Ge", "Si", "Ge", "Si", "Ge", "Si", "Ge"], "cell": [[11.1062, -8.3296, -8.3296], [11.1062, -8.3296, 8.3296], [-11.1062, -8.3296, 8.3296]], "positions": [[19.28, -8.38, 0.08], [20.65, -9.73, -1.37], [19.26, -11.05, 2.7], [15.58, -12.36, 1.24], [19.44, -13.88, 5.55], [15.27, -15.28, 4.17], [22.17, -11.1, 5.53], [18.02, -12.51, 4.16], [19.44, -16.66, 8.33], [15.34, -18.06, 6.95], [13.88, -5.56, -2.78], [9.72, -6.96, -4.15], [14.03, -8.44, -0.06], [9.74, -9.72, -1.38], [16.65, -5.56, 0.0], [12.56, -7.0, -1.37], [14.0, -11.16, 2.69], [9.73, -12.48, 1.38], [16.68, -8.33, 2.79], [12.57, -9.74, 1.36], [13.9, -13.86, 5.53], [9.65, -15.19, 4.09], [16.66, -11.1, 5.54], [12.54, -12.47, 4.12], [19.44, -8.32, 5.56], [15.26, -9.71, 4.15], [13.93, -16.6, 8.39], [12.43, -18.07, 6.96], [16.67, -13.86, 8.32], [12.47, -15.18, 6.94], [19.45, -11.11, 8.32], [15.27, -12.47, 6.94], [13.89, -19.46, 11.14], [9.55, -20.88, 9.77], [11.13, -5.59, -0.01], [6.95, -6.94, -1.38], [8.34, -11.1, 2.78], [4.16, -12.51, 1.4], [11.14, -8.36, 2.75], [6.95, -9.72, 1.39], [13.86, -5.58, 2.75], [9.74, -6.96, 1.39], [8.3, -13.86, 5.56], [4.16, -15.27, 4.16], [11.13, -11.11, 5.53], [6.93, -12.48, 4.16], [13.87, -8.34, 5.55], [9.74, -9.72, 4.16], [16.67, -5.56, 5.57], [12.48, -6.95, 4.16], [11.05, -13.87, 8.36], [6.93, -15.27, 6.93], [13.86, -11.1, 8.33], [9.72, -12.48, 6.92], [16.66, -8.34, 8.33], [12.47, -9.7, 6.94], [11.05, -16.64, 11.14], [6.57, -18.18, 9.55], [13.86, -13.86, 11.13], [9.65, -15.3, 9.71], [5.56, -8.34, 2.79], [1.36, -9.73, 1.48], [8.33, -5.57, 2.77], [4.22, -6.88, 1.45], [11.05, -2.81, 2.76], [6.95, -4.15, 1.39], [5.55, -11.1, 5.56], [1.36, -12.51, 4.17], [8.33, -8.33, 5.54], [4.16, -9.71, 4.18], [11.04, -5.59, 5.53], [6.94, -6.95, 4.16], [8.34, -11.1, 8.33], [4.16, -12.5, 6.94], [11.07, -8.31, 8.33], [6.94, -9.71, 6.94], [13.9, -5.59, 8.36], [9.64, -6.91, 6.97], [8.33, -13.87, 11.12], [4.17, -15.29, 9.72], [11.13, -11.1, 11.14], [6.95, -12.5, 9.71], [13.88, -8.33, 11.11], [9.73, -9.72, 9.74], [11.14, -13.85, 13.91], [6.94, -15.27, 12.5], [5.54, -2.78, 2.78], [1.37, -4.16, 1.4], [8.3, -0.01, 2.76], [4.15, -1.39, 1.39], [2.76, -8.33, 5.56], [-1.47, -9.74, 4.13], [5.57, -5.56, 5.55], [1.38, -6.94, 4.17], [8.18, -2.85, 5.6], [4.17, -4.17, 4.18], [2.75, -11.11, 8.32], [-1.38, -12.51, 6.94], [5.55, -8.32, 8.32], [1.36, -9.72, 6.92], [8.15, -5.48, 8.27], [4.16, -6.93, 6.93], [10.99, -2.86, 8.4], [6.57, -3.99, 7.07], [5.56, -11.1, 11.08], [1.37, -12.5, 9.72], [8.33, -8.33, 11.1], [4.16, -9.73, 9.69], [11.07, -5.56, 11.11], [6.92, -6.94, 9.73], [8.34, -11.1, 13.89], [4.22, -12.56, 12.43], [11.13, -8.34, 13.89], [6.95, -9.72, 12.49], [8.34, -13.88, 16.66], [4.16, -15.29, 15.26], [5.56, 2.77, 2.78], [1.36, 1.38, 1.4], [2.92, -2.72, 5.65], [-1.37, -4.16, 4.18], [5.52, -0.01, 5.57], [1.45, -1.4, 4.22], [0.02, -8.31, 8.33], [-4.16, -9.72, 6.94], [2.9, -5.47, 8.37], [-1.37, -6.93, 6.94], [4.46, -1.49, 7.04], [1.47, -4.15, 6.96], [2.79, -8.31, 11.08], [-1.39, -9.7, 9.7], [5.51, -5.55, 11.1], [1.43, -6.9, 9.69], [2.82, -11.17, 13.82], [-1.45, -12.49, 12.52], [5.57, -8.32, 13.87], [1.36, -9.72, 12.4], [5.57, -11.13, 16.69], [1.36, -12.59, 15.27], [0.04, -2.78, 8.32], [-4.15, -4.16, 6.94], [0.03, -5.53, 11.08], [-4.17, -6.94, 9.7], [-0.11, -8.27, 13.83], [-4.18, -9.71, 12.5]]}}, "run_times": ["r²SCAN relaxation of the crystal's own cell in VASP (2 atoms): 33 s on 16 vCPUs (AMD EPYC).", "r²SCAN relaxation in VASP (144 atoms): 229 s on 32 vCPUs (AMD EPYC).", "a leg of a r²SCAN trajectory in VASP, 13 runs (144 atoms): 198 to 3,653 s each on 32 vCPUs (AMD EPYC, Intel Xeon).", "r²SCAN relaxation after a trajectory, in VASP, 3 runs (144 atoms): 227 to 645 s each on 32 vCPUs (AMD EPYC, Intel Xeon).", "single points in VASP (r²SCAN, PBEsol, RPBE), 3 runs (144 atoms): 121 to 206 s each on 32 vCPUs (AMD EPYC).", "single point in VASP (r²SCAN), 4 runs (144 atoms): 129 to 372 s each on 32 vCPUs (AMD EPYC, Intel Xeon).", "single points in VASP (r²SCAN, HSE06), 3 runs (144 atoms): 1,211 to 1,910 s each on 32 vCPUs (AMD EPYC).", "r²SCAN single point in VASP, with Bader's charges by critic2 (144 atoms): 173 s on 32 vCPUs (AMD EPYC)."]}